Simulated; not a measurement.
{"material": "amorphous Ta₄₇Lu₂₇Hf₂₆ oxide", "nominal_atomic_percent": {"Hf": 8.39, "Lu": 8.71, "O": 67.74, "Ta": 15.16}, "how_its_cells_were_made": "The learned potential PET-MAD-S 1.6 cooled 6 melts of about 100 atoms (starting temperature 4400 to 4500 K) at 98 to 99 K/ps, with its pressure corrected to DFT's, to 45% of their starting temperature, and then to 300 K in a few ps. VASP, in r²SCAN+rVV10 without spin, then relaxed each glass's atoms and volume at 0 K. Springs kept the hot anions from pairing. So fast a quench leaves more disorder than a real glass has, and the composition may really crystallise or unmix.", "cell": "Number 3 of 6. One cell's values scatter about the glass's.", "atoms_in_the_cell": {"Hf": 8, "Lu": 8, "O": 68, "Ta": 16}, "structure": {"method": "A learned potential's quench, last relaxed in r²SCAN+rVV10 by our DFT code.", "cubic_cell_side_angstrom": 10.92, "positions_angstrom": {"Hf": [[9.74, 4.72, 5.95], [10.23, 2.19, 4.03], [9.63, 0.67, 6.99], [2.22, 3.4, 10.84], [7.07, 2.79, 6.71], [8.51, 10.8, 1.47], [8.53, 7.51, 3.41], [6.94, 0.3, 8.98]], "Lu": [[6.66, 8.61, 6.32], [5.44, 2.48, 3.07], [1.82, 10.45, 5.8], [7.79, 4.65, 1.92], [10.8, 5.07, 2.77], [3.26, 7.17, 5.97], [7.02, 5.92, 8.54], [6.9, 7.98, 0.29]], "O": [[5.3, 3.68, 5.95], [8.18, 10.52, 5.86], [9.61, 5.14, 0.84], [10.47, 7.25, 2.51], [1.43, 5.19, 9.95], [6.94, 10.33, 10.89], [9.04, 9.04, 0.54], [8.58, 7.8, 6.8], [1.43, 8.27, 5.51], [2.79, 0.95, 7.07], [1.77, 4.62, 1.65], [10.84, 10.01, 6.66], [1.23, 10.13, 3.67], [9.11, 5.66, 4.13], [4.22, 5.85, 4.56], [2.82, 8.09, 9.93], [9.02, 2.54, 5.81], [8.84, 10.15, 8.62], [6.04, 9.66, 8.1], [6.91, 7.11, 4.63], [3.56, 8.96, 7.19], [10.08, 8.52, 4.52], [0.11, 3.96, 4.64], [8.15, 7.62, 9.47], [4.04, 6.59, 1.77], [7.57, 6.79, 1.88], [4.07, 4.13, 10.64], [5.87, 1.56, 10.19], [0.28, 8.15, 8.24], [7.6, 4.84, 6.38], [5.53, 6.72, 6.78], [0.07, 3.89, 7.44], [5.85, 9.8, 4.79], [8.11, 1.63, 8.04], [3.99, 1.27, 4.55], [8.93, 0.75, 3.35], [5.28, 9.08, 1.34], [9.02, 5.03, 8.81], [6.35, 3.77, 8.57], [8.99, 1.15, 10.81], [1.64, 6.26, 3.81], [1.65, 1.4, 0.38], [0.04, 3.15, 10.49], [4.23, 1.78, 1.28], [6.43, 0.55, 2.27], [4.29, 10.4, 10.02], [0.17, 10.12, 10.05], [10.69, 6.95, 10.18], [10.83, 6.3, 6.31], [6.53, 3.14, 1.25], [2.4, 6.33, 7.68], [9.44, 3.34, 2.66], [2.7, 3.37, 6.25], [1.76, 8.36, 1.79], [3.3, 10.46, 1.74], [3.44, 8.42, 3.92], [5.46, 7.51, 9.54], [0.01, 1.33, 8.47], [6.47, 4.47, 3.65], [7.9, 9.42, 2.96], [1.19, 1.85, 3.14], [2.29, 2.78, 8.97], [10.68, 0.1, 1.49], [3.78, 3.72, 3.1], [6.69, 1.76, 4.79], [6.76, 5.25, 10.66], [0.42, 1.4, 5.87], [5.62, 1.39, 7.3]], "Ta": [[4.37, 8.9, 8.91], [9.7, 8.73, 9.7], [1.51, 0.4, 2.12], [10.81, 1.05, 10.37], [5.1, 0.23, 0.76], [4.13, 2.02, 6.19], [7.21, 10.91, 4.26], [1.38, 2.6, 7.35], [5.82, 3.59, 10.43], [1.57, 6.97, 9.16], [3.64, 8.48, 2.12], [10.36, 8.1, 6.42], [10.31, 4.95, 10.1], [3.12, 5.35, 2.87], [0.9, 8.11, 3.54], [6.03, 5.48, 5.17]]}}, "density": {"method": "The volume that VASP's r²SCAN+rVV10 gave after the learned potential's quench.", "known_error": "It was 4% from the measured density (root mean square) in 45 oxide glasses and dense films.", "g_per_cm3": 8.69}, "thermal_conductivity": {"method": "Calculated by the harmonic theory of Allen and Feldman, in r²SCAN+rVV10 without spin, by our plane-wave PAW DFT code. That relaxed the cell's atoms again at its volume, to 0.003 eV/Å, and found its force constants by perturbation theory, at 500 eV and Γ. They were interpolated to 4×4×4 wavevectors, with the long-ranged forces of the Born charges. A mode's diffusivity sums its couplings to the others by the heat flux, and we gave that sum's delta function a Gaussian's standard deviation of 1.1 meV, which is four spacings of the lower half of the modes. The modes have Bose–Einstein statistics, and the structure is frozen at every temperature. Anharmonicity, the long free paths of sound waves, any electrons' heat and a film's interfaces are left out.", "known_error": "It usually reads low, and it failed its check on films. For about 55 bulk oxide glasses at room temperature, it gave a median 0.8 of the measured value, and 0.65 to 1.1 for eight in ten. About a quarter of those were measured as diffusivities, which we multiplied by our own heat capacities. For 19 oxide and nitride films the median was 0.8 too, but that range was 0.5 to 1.6, and it predicted the changes between one laboratory's films no better than assuming none. In–Zn and In–Ga–Zn oxides read 0.45 to 0.75, and no oxide of Hf or Zr could be checked. Other temperatures are nearly unchecked, and the cold values can be much lower still, as Si₃N₄'s was at 100 K.", "cautions": ["Some of these results are doubtful; see the notes after them."], "at_300_k_w_per_m_k": 0.725, "along_x_y_and_z_at_300_k_w_per_m_k": [0.682, 0.776, 0.718], "by_temperature_w_per_m_k": {"100 K": 0.378, "150 K": 0.504, "200 K": 0.601, "250 K": 0.673, "300 K": 0.725, "400 K": 0.793, "500 K": 0.831, "600 K": 0.854}, "notes_on_the_results": {"cautions": ["In this cell, some interpolated modes away from Γ are imaginary, and are left out."]}}, "dielectric_response": {"method": "Perturbation theory in r²SCAN+rVV10 by our DFT code, on a shifted 2×2×2 mesh, with the ions' part from the harmonic modes at Γ. One soft mode can dominate that part in a cell.", "known_error": "These weren't themselves checked against measurements. In 356 oxide cells both constants were a median 2% above those of a method in VASP, whose static constant erred by about 25% against measured oxides. That one was 1.6 to 1.8 times too high for five of nine films with much La or Zr, and only 0.4 to 0.6 of the four highest measured constants, those of Nb₂O₅, SrTa₂O₆, LaLuO₃ and a bismuth borate.", "electronic_dielectric_constant": 4.24, "static_dielectric_constant": 21.0, "mean_born_charges_e": {"Hf": 5.25, "Lu": 3.91, "O": -2.41, "Ta": 5.68}}, "run_times": ["r²SCAN+rVV10 relaxation, perturbation theory with a field and Allen–Feldman sums in our DFT code (100 atoms): 755 s on 16 vCPUs (AMD EPYC)."]}